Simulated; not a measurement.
{"material": "PtGa₂ on ZnTe(110)", "family": "semiconductors under one contact", "design": {"semiconductor": "ZnTe", "face": "(110)", "contact": "PtGa2"}, "name": "PtGa₂ on ZnTe(110)", "semiconductor": "ZnTe", "semiconductor_face": "(110)", "contact": "PtGa2", "contact_structure": "fluorite type", "contact_space_group": "Fm-3m", "spin": "none, so any magnetic order is left out", "terminating_element": null, "segregated_element": null, "method": "Periodic cells of alternating semiconductor and contact, each with two interfaces and its own orientation of the contact, which takes the strain. The learned potential PET-MAD chose each cell's endings and arrangement. Our DFT code then relaxed all but the semiconductor's middle in r²SCAN (PAW, 480 eV). A barrier joins r²SCAN's Fermi level to the bulk's HSE06 band edges through the electrostatic potential in that middle, with spin–orbit coupling in the valence edge. It and the interface energy are means of the cell's two interfaces. The interface energy is against the bulk semiconductor and the strained contact, whose strain energy is the learned potential's, at the chemical potentials given, which are in the middle of any range that is left free, and against the pure element for any added atoms. That with no reservoir has each cell at the potentials that favour it least, of those that the two crystals allow. A relaxation has settled once its forces are under 0.12 eV/Å and the next step promises under 0.03 eV, or once they are under 0.35 eV/Å and two steps have gained under 0.03 eV.", "check_against_measurements": {"summary": "The calculated electron barriers were compared with 84 published values, for cleanly laid metals and a few silicides on 16 semiconductors, and their difference between two semiconductors under one contact was 0.42 eV off (root mean square), or 0.38 eV without two partly finished cases. Diamond, SiC, GaN and ZnO were then set aside, as their barriers had been 0.6 to 1.2 eV off in separate checks of changing the contact, and on the other eleven it was 0.30 eV off, against 0.58 eV for predicting none, with barriers that were 0.16 eV too low on average, and nearly 0.4 eV on ZnS, ZnTe and CdTe. The difference between two contacts on one III–V crystal was worse than predicting none, and so was that between two nitrides or other such compounds on Si or Ge. On Ge, counting a later comparison, six of the seven contacts that were calculated under 0.35 eV measure 0.49 to 0.60. The ordered alloys, InAs, GaSb, AlSb, AlP, BP, BAs, BeTe, CdSe, the polar faces of CdS, compound contacts on any of these but Si and Ge, hole barriers, interface energies and the effect of changing the face are unchecked.", "properties": {"electron barrier": {"bar": "missed, with an error in a change of 0.42 eV, against a bar of 0.40 and 1.50 for predicting no change, once two partly finished cases are counted", "least_change_taken_as_resolved": "0.45 eV"}}, "failed": {"a barrier's change between two contacts on one III–V crystal": "an error in a change of 0.22 eV, against a bar of 0.40 and 0.17 for predicting no change", "a barrier's change between two nitrides or other such compounds on Si or Ge": "an error in a change of 0.36 eV, against a bar of 0.40 and 0.26 for predicting no change"}}, "notes": ["every interface is clean and at 0 K; the search lets the outer 3 to 4 Å of each crystal mix, which for a reactive metal can take up most or all of the contact, as that may be only 11 Å thick", "the search is short and can miss the lowest arrangement, and the barriers have no image lowering or band bending", "the k-mesh is shifted to leave out the zone's centre, so states at a band's very edge aren't sampled; a negative barrier means that the Fermi level lies in the band, and its size is rough", "VASP supplied the band edges' small steps from the k-mesh to the true extrema, and the spin–orbit shift"], "electron_barrier_eV": 1.17, "hole_barrier_eV": 0.79, "hse06_band_gap_eV": 1.96, "interface_energy_J_per_m2": 0.82, "interface_energy_with_no_reservoir_J_per_m2": 1.08, "values_are": "means over the cells", "cells_without_a_result": 0, "barrier_standard_error_eV": 0.07, "barrier_standard_error_is": "from the 0.14 eV by which such a contact's cells usually scatter", "chemical_potentials_against_the_elements_eV": {"Zn": -0.57, "Te": -0.57, "Pt": -0.95, "Ga": -0.47}, "cells": [{"contact_face": "(110)", "contact_strains_percent": [3.0, 3.0], "area_angstrom2": 52.9, "formula": "Ga28Pt14Te24Zn24", "electron_barrier_eV": 1.11, "hole_barrier_eV": 0.85, "interface_energy_J_per_m2": 0.66, "k_mesh": [4, 4, 1], "largest_force_eV_per_angstrom": 0.104, "relaxation_settled": true, "thickest_mixed_layer_angstrom": 0.0, "contact_atoms": 42, "contact_atoms_over_3.6_angstrom_from_the_semiconductors": 30, "structure_from_the_learned_potential": {"lattice_angstrom": [[4.324, 6.115, 0.0], [-4.324, 6.115, 0.0], [2.157, -3.07, 40.117]], "species": ["Ga", "Ga", "Pt", "Pt", "Ga", "Ga", "Ga", "Ga", "Ga", "Ga", "Pt", "Pt", "Zn", "Zn", "Te", "Te", "Te", "Te", "Zn", "Zn", "Zn", "Zn", "Te", "Te", "Te", "Te", "Zn", "Zn", "Te", "Te", "Zn", "Zn", "Te", "Te", "Zn", "Zn", "Te", "Te", "Zn", "Zn", "Te", "Te", "Zn", "Zn", "Te", "Te", "Zn", "Zn", "Te", "Te", "Zn", "Zn", "Zn", "Zn", "Te", "Te", "Te", "Te", "Zn", "Zn", "Pt", "Pt", "Ga", "Ga", "Ga", "Ga", "Ga", "Ga", "Pt", "Pt", "Ga", "Ga", "Ga", "Ga", "Ga", "Ga", "Pt", "Pt", "Ga", "Ga", "Ga", "Ga", "Pt", "Pt", "Ga", "Ga", "Ga", "Ga", "Pt", "Pt"], "cartesian_positions_angstrom": [[-0.004, 12.073, -16.169], [-0.004, 5.959, -16.169], [-2.168, 7.338, -16.073], [2.156, 7.338, -16.073], [-0.005, 2.694, -16.016], [-0.005, 8.809, -16.016], [-2.166, 9.074, -14.162], [2.158, 9.074, -14.162], [-2.17, 5.713, -14.143], [2.154, 5.713, -14.143], [-0.008, 4.426, -14.14], [-0.008, 10.541, -14.14], [-0.001, 5.971, -12.084], [-0.001, 12.086, -12.084], [2.162, 7.645, -11.814], [-2.161, 7.645, -11.814], [0.001, 10.72, -9.768], [0.002, 4.605, -9.768], [2.165, 3.104, -9.646], [-2.159, 3.104, -9.646], [0.001, 12.218, -7.571], [0.001, 6.103, -7.571], [-2.161, 7.631, -7.555], [2.162, 7.631, -7.555], [0.0, 10.701, -5.405], [0.0, 4.586, -5.405], [2.162, 3.057, -5.405], [-2.162, 3.057, -5.405], [-2.162, 7.643, -3.243], [2.162, 7.643, -3.243], [-4.324, 6.115, -3.243], [0.0, 6.115, -3.243], [0.0, 10.701, -1.081], [0.0, 4.586, -1.081], [-2.162, 9.172, -1.081], [-2.162, 3.057, -1.081], [-2.162, 7.643, 1.081], [2.162, 7.643, 1.081], [-4.324, 6.115, 1.081], [0.0, 6.115, 1.081], [0.0, 10.701, 3.243], [0.0, 4.586, 3.243], [-2.162, 9.172, 3.243], [-2.162, 3.057, 3.243], [-2.162, 7.643, 5.405], [2.162, 7.643, 5.405], [-4.324, 6.115, 5.405], [0.0, 6.115, 5.405], [-0.0, 10.686, 7.553], [-0.0, 4.572, 7.553], [-2.161, 9.158, 7.574], [2.162, 9.158, 7.574], [0.002, 0.04, 9.648], [0.002, 6.154, 9.648], [-2.161, 7.657, 9.768], [2.162, 7.656, 9.768], [-0.003, 10.689, 11.814], [-0.003, 4.574, 11.814], [-2.164, 9.016, 12.086], [2.159, 9.016, 12.086], [2.154, 7.46, 14.132], [-2.17, 7.46, 14.132], [-0.009, 8.747, 14.142], [-0.009, 2.632, 14.142], [-0.004, 12.107, 14.154], [-0.004, 5.993, 14.154], [-2.168, 5.731, 16.009], [2.155, 5.731, 16.009], [-0.008, 4.26, 16.071], [-0.008, 10.375, 16.071], [2.156, 8.996, 16.159], [-2.168, 8.996, 16.159], [-0.007, 11.993, 18.061], [-0.007, 5.879, 18.061], [-0.008, 2.626, 18.074], [-0.008, 8.74, 18.074], [-2.171, 7.3, 18.075], [2.152, 7.3, 18.075], [-2.17, 8.937, 20.053], [2.154, 8.937, 20.053], [2.152, 5.671, 20.058], [-2.171, 5.671, 20.058], [-0.011, 10.363, 20.054], [-0.011, 4.248, 20.054], [-0.008, 11.995, 22.046], [-0.008, 5.88, 22.046], [-0.01, 2.631, 22.038], [-0.01, 8.746, 22.038], [-2.173, 7.304, 22.037], [2.15, 7.304, 22.037]]}, "structure_relaxed_in_r2scan": {"lattice_angstrom": [[4.324, 6.115, 0.0], [-4.324, 6.115, 0.0], [2.152, -3.103, 40.221]], "species": ["Ga", "Ga", "Pt", "Pt", "Ga", "Ga", "Ga", "Ga", "Ga", "Ga", "Pt", "Pt", "Zn", "Zn", "Te", "Te", "Te", "Te", "Zn", "Zn", "Zn", "Zn", "Te", "Te", "Te", "Te", "Zn", "Zn", "Te", "Te", "Zn", "Zn", "Te", "Te", "Zn", "Zn", "Te", "Te", "Zn", "Zn", "Te", "Te", "Zn", "Zn", "Te", "Te", "Zn", "Zn", "Te", "Te", "Zn", "Zn", "Zn", "Zn", "Te", "Te", "Te", "Te", "Zn", "Zn", "Pt", "Pt", "Ga", "Ga", "Ga", "Ga", "Ga", "Ga", "Pt", "Pt", "Ga", "Ga", "Ga", "Ga", "Ga", "Ga", "Pt", "Pt", "Ga", "Ga", "Ga", "Ga", "Pt", "Pt", "Ga", "Ga", "Ga", "Ga", "Pt", "Pt"], "cartesian_positions_angstrom": [[-0.005, 12.09, -16.132], [-0.005, 5.975, -16.132], [-2.167, 7.336, -16.064], [2.157, 7.336, -16.064], [-0.005, 2.674, -16.04], [-0.005, 8.789, -16.04], [-2.166, 9.055, -14.125], [2.158, 9.055, -14.125], [-2.167, 5.677, -14.146], [2.157, 5.677, -14.146], [-0.005, 4.386, -14.109], [-0.005, 10.5, -14.109], [-0.001, 5.976, -12.107], [-0.001, 12.091, -12.107], [2.161, 7.646, -11.784], [-2.162, 7.646, -11.784], [0.001, 10.732, -9.775], [0.001, 4.618, -9.775], [2.163, 3.114, -9.646], [-2.161, 3.114, -9.646], [0.0, 12.219, -7.583], [0.0, 6.105, -7.583], [-2.161, 7.64, -7.549], [2.162, 7.64, -7.549], [0.0, 10.701, -5.405], [0.0, 4.586, -5.405], [2.162, 3.057, -5.405], [-2.162, 3.057, -5.405], [-2.162, 7.643, -3.243], [2.162, 7.643, -3.243], [-4.324, 6.115, -3.243], [0.0, 6.115, -3.243], [0.0, 10.701, -1.081], [0.0, 4.586, -1.081], [-2.162, 9.172, -1.081], [-2.162, 3.057, -1.081], [-2.162, 7.643, 1.081], [2.162, 7.643, 1.081], [-4.324, 6.115, 1.081], [0.0, 6.115, 1.081], [0.0, 10.701, 3.243], [0.0, 4.586, 3.243], [-2.162, 9.172, 3.243], [-2.162, 3.057, 3.243], [-2.162, 7.643, 5.405], [2.162, 7.643, 5.405], [-4.324, 6.115, 5.405], [0.0, 6.115, 5.405], [-0.001, 10.693, 7.543], [-0.001, 4.578, 7.543], [-2.163, 9.161, 7.58], [2.161, 9.161, 7.58], [-0.002, 0.053, 9.635], [-0.002, 6.168, 9.635], [-2.164, 7.668, 9.764], [2.16, 7.668, 9.764], [-0.005, 10.69, 11.762], [-0.005, 4.575, 11.762], [-2.167, 9.025, 12.09], [2.157, 9.025, 12.09], [2.153, 7.419, 14.076], [-2.17, 7.419, 14.076], [-0.009, 8.707, 14.113], [-0.009, 2.593, 14.113], [-0.008, 12.09, 14.098], [-0.008, 5.975, 14.098], [-2.172, 5.699, 15.997], [2.152, 5.699, 15.997], [-0.009, 4.25, 16.028], [-0.009, 10.365, 16.028], [2.153, 9.008, 16.097], [-2.171, 9.008, 16.097], [-0.009, 11.977, 18.026], [-0.009, 5.862, 18.026], [-0.01, 2.651, 18.087], [-0.01, 8.766, 18.087], [-2.171, 7.324, 18.019], [2.152, 7.324, 18.019], [-2.173, 8.893, 20.088], [2.15, 8.893, 20.088], [2.151, 5.732, 20.081], [-2.173, 5.732, 20.081], [-0.011, 10.392, 20.085], [-0.011, 4.277, 20.085], [-0.013, 11.964, 22.153], [-0.013, 5.85, 22.153], [-0.013, 2.647, 22.083], [-0.013, 8.762, 22.083], [-2.175, 7.314, 22.153], [2.149, 7.314, 22.153]]}}, {"contact_face": "(100)", "contact_strains_percent": [3.0, -2.9], "area_angstrom2": 105.8, "formula": "Ga49Pt30Te52Zn48", "electron_barrier_eV": 1.32, "hole_barrier_eV": 0.64, "interface_energy_J_per_m2": 0.87, "depth_of_the_deepest_atom_whose_bonding_differs_from_the_bulks_angstrom": 4.2, "k_mesh": [4, 2, 1], "largest_force_eV_per_angstrom": 0.077, "relaxation_settled": true, "thickest_mixed_layer_angstrom": 0.0, "contact_atoms": 79, "contact_atoms_over_3.6_angstrom_from_the_semiconductors": 51, "structure_from_the_learned_potential": {"lattice_angstrom": [[8.647, 0.0, 0.0], [0.0, 12.229, 0.0], [-4.252, 2.26, 40.34]], "species": ["Pt", "Pt", "Pt", "Pt", "Pt", "Pt", "Ga", "Ga", "Ga", "Ga", "Ga", "Ga", "Ga", "Ga", "Ga", "Ga", "Ga", "Ga", "Pt", "Pt", "Pt", "Pt", "Pt", "Pt", "Ga", "Zn", "Te", "Zn", "Te", "Zn", "Te", "Te", "Te", "Te", "Zn", "Zn", "Te", "Zn", "Te", "Zn", "Te", "Zn", "Te", "Te", "Te", "Zn", "Zn", "Te", "Te", "Te", "Te", "Zn", "Zn", "Zn", "Zn", "Te", "Te", "Te", "Te", "Zn", "Zn", "Zn", "Zn", "Te", "Te", "Te", "Te", "Zn", "Zn", "Zn", "Zn", "Te", "Te", "Te", "Te", "Zn", "Zn", "Zn", "Zn", "Te", "Te", "Te", "Te", "Zn", "Zn", "Zn", "Zn", "Te", "Te", "Te", "Te", "Zn", "Zn", "Zn", "Zn", "Zn", "Zn", "Te", "Te", "Zn", "Zn", "Te", "Te", "Zn", "Zn", "Te", "Te", "Te", "Te", "Zn", "Zn", "Te", "Te", "Zn", "Zn", "Zn", "Zn", "Te", "Te", "Te", "Te", "Zn", "Zn", "Te", "Te", "Pt", "Pt", "Pt", "Pt", "Pt", "Pt", "Ga", "Ga", "Ga", "Ga", "Ga", "Ga", "Ga", "Ga", "Ga", "Ga", "Ga", "Ga", "Pt", "Pt", "Pt", "Pt", "Pt", "Pt", "Ga", "Ga", "Ga", "Ga", "Ga", "Ga", "Ga", "Ga", "Ga", "Ga", "Ga", "Ga", "Pt", "Pt", "Pt", "Pt", "Pt", "Pt", "Ga", "Ga", "Ga", "Ga", "Ga", "Ga", "Ga", "Ga", "Ga", "Ga", "Ga", "Ga"], "cartesian_positions_angstrom": [[6.506, 5.086, -16.315], [2.179, 5.078, -16.29], [2.169, 9.429, -16.273], [6.488, 9.456, -16.244], [2.17, 0.715, -15.996], [6.501, 0.709, -16.0], [4.352, 5.022, -14.905], [0.011, 5.008, -14.853], [0.014, 0.697, -14.559], [0.013, 9.28, -14.841], [4.332, 0.738, -14.544], [4.324, 9.276, -14.827], [6.479, 7.227, -14.847], [6.516, 2.994, -14.761], [2.161, 7.218, -14.835], [2.194, 3.0, -14.727], [2.177, 11.079, -14.261], [6.485, 11.064, -14.247], [0.003, 7.148, -13.486], [4.301, 7.138, -13.464], [0.028, 2.949, -13.373], [4.363, 2.987, -13.349], [0.023, 10.961, -12.931], [4.316, 10.978, -12.924], [4.405, 5.094, -11.964], [8.643, 5.11, -11.947], [2.19, 1.972, -11.914], [2.172, 10.028, -11.7], [6.516, 2.17, -11.816], [6.492, 11.742, -11.635], [2.145, 7.364, -11.764], [6.493, 7.217, -11.766], [8.56, 10.708, -10.062], [4.402, 10.715, -10.062], [6.477, 9.037, -9.774], [2.154, 3.09, -9.554], [0.038, 4.622, -9.41], [6.505, 3.2, -9.392], [4.295, 4.616, -9.366], [4.315, 12.135, -7.652], [2.158, 7.924, -7.687], [0.008, 12.136, -7.654], [6.495, 7.675, -7.532], [2.163, 1.418, -7.549], [6.483, 1.412, -7.513], [0.139, 6.339, -7.398], [4.196, 6.379, -7.368], [0.0, 10.701, -5.405], [0.0, 4.586, -5.405], [4.324, 10.701, -5.405], [4.324, 4.586, -5.405], [2.162, 3.057, -5.405], [2.162, 9.172, -5.405], [6.486, 3.057, -5.405], [6.486, 9.172, -5.405], [2.162, 1.529, -3.243], [2.162, 7.643, -3.243], [6.486, 1.529, -3.243], [6.486, 7.643, -3.243], [4.324, 6.115, -3.243], [4.324, 0.0, -3.243], [0.0, 6.115, -3.243], [0.0, 0.0, -3.243], [4.324, 4.586, -1.081], [4.324, 10.701, -1.081], [0.0, 4.586, -1.081], [0.0, 10.701, -1.081], [6.486, 9.172, -1.081], [6.486, 3.057, -1.081], [2.162, 9.172, -1.081], [2.162, 3.057, -1.081], [6.486, 7.643, 1.081], [6.486, 1.529, 1.081], [2.162, 7.643, 1.081], [2.162, 1.529, 1.081], [0.0, 0.0, 1.081], [0.0, 6.115, 1.081], [4.324, 0.0, 1.081], [4.324, 6.115, 1.081], [0.0, 10.701, 3.243], [0.0, 4.586, 3.243], [4.324, 10.701, 3.243], [4.324, 4.586, 3.243], [2.162, 3.057, 3.243], [2.162, 9.172, 3.243], [6.486, 3.057, 3.243], [6.486, 9.172, 3.243], [2.162, 1.529, 5.405], [2.162, 7.643, 5.405], [6.486, 1.529, 5.405], [6.486, 7.643, 5.405], [4.324, 6.115, 5.405], [4.324, 0.0, 5.405], [0.0, 6.115, 5.405], [0.0, 0.0, 5.405], [6.48, 3.091, 7.535], [2.156, 3.091, 7.535], [4.323, 10.715, 7.572], [8.647, 10.716, 7.572], [2.162, 9.162, 7.561], [6.487, 9.162, 7.561], [4.318, 4.595, 7.602], [8.641, 4.597, 7.602], [8.634, 0.166, 9.631], [4.311, 0.165, 9.631], [6.485, 7.497, 9.641], [2.162, 7.498, 9.642], [6.474, 1.678, 9.76], [2.152, 1.677, 9.76], [4.327, 5.992, 9.894], [8.651, 5.993, 9.895], [8.601, 10.627, 11.604], [4.277, 10.626, 11.605], [6.435, 9.14, 11.616], [2.111, 9.14, 11.618], [6.505, 3.209, 11.983], [2.182, 3.209, 11.983], [0.022, 4.712, 12.273], [4.346, 4.712, 12.273], [2.175, 1.212, 13.786], [6.498, 1.212, 13.786], [8.616, 11.389, 14.06], [4.292, 11.389, 14.06], [6.407, 8.009, 14.031], [2.084, 8.007, 14.032], [0.189, 5.864, 14.931], [4.512, 5.866, 14.931], [8.604, 9.17, 15.454], [4.281, 9.17, 15.455], [8.67, 1.275, 15.479], [4.346, 1.275, 15.48], [2.327, 5.51, 16.21], [6.65, 5.51, 16.208], [0.112, 3.655, 16.329], [2.147, 9.342, 16.832], [4.436, 3.655, 16.329], [6.47, 9.342, 16.833], [6.513, 1.354, 16.789], [2.189, 1.353, 16.788], [0.011, 11.317, 16.837], [4.335, 11.317, 16.837], [4.43, 7.215, 17.04], [0.107, 7.214, 17.038], [2.255, 3.658, 17.931], [6.579, 3.659, 17.931], [6.588, 7.154, 18.326], [2.264, 7.156, 18.327], [6.496, 11.463, 18.297], [2.172, 11.462, 18.296], [4.342, 11.51, 19.704], [4.42, 7.251, 19.816], [4.415, 3.442, 19.297], [0.019, 11.515, 19.707], [0.096, 7.25, 19.811], [0.091, 3.444, 19.296], [2.241, 1.492, 19.552], [2.241, 9.327, 19.752], [2.256, 5.242, 19.963], [6.567, 1.493, 19.554], [6.564, 9.326, 19.751], [6.58, 5.243, 19.965], [0.078, 9.432, 21.202], [0.095, 5.07, 21.321], [0.08, 1.519, 20.976], [4.402, 9.43, 21.205], [4.418, 5.075, 21.319], [4.403, 1.512, 20.971], [2.241, 9.534, 22.642], [2.255, 5.101, 22.764], [2.243, 1.334, 22.356], [6.565, 9.506, 22.641], [6.577, 5.101, 22.773], [6.566, 1.333, 22.359], [0.086, 11.61, 22.603], [0.085, 7.293, 22.617], [0.083, 3.149, 22.964], [4.399, 11.61, 22.602], [4.42, 7.295, 22.635], [4.41, 3.149, 22.95]]}, "structure_relaxed_in_r2scan": {"lattice_angstrom": [[8.647, 0.0, 0.0], [0.0, 12.229, 0.0], [-4.27, 2.302, 40.294]], "species": ["Pt", "Pt", "Pt", "Pt", "Pt", "Pt", "Ga", "Ga", "Ga", "Ga", "Ga", "Ga", "Ga", "Ga", "Ga", "Ga", "Ga", "Ga", "Pt", "Pt", "Pt", "Pt", "Pt", "Pt", "Ga", "Zn", "Te", "Zn", "Te", "Zn", "Te", "Te", "Te", "Te", "Zn", "Zn", "Te", "Zn", "Te", "Zn", "Te", "Zn", "Te", "Te", "Te", "Zn", "Zn", "Te", "Te", "Te", "Te", "Zn", "Zn", "Zn", "Zn", "Te", "Te", "Te", "Te", "Zn", "Zn", "Zn", "Zn", "Te", "Te", "Te", "Te", "Zn", "Zn", "Zn", "Zn", "Te", "Te", "Te", "Te", "Zn", "Zn", "Zn", "Zn", "Te", "Te", "Te", "Te", "Zn", "Zn", "Zn", "Zn", "Te", "Te", "Te", "Te", "Zn", "Zn", "Zn", "Zn", "Zn", "Zn", "Te", "Te", "Zn", "Zn", "Te", "Te", "Zn", "Zn", "Te", "Te", "Te", "Te", "Zn", "Zn", "Te", "Te", "Zn", "Zn", "Zn", "Zn", "Te", "Te", "Te", "Te", "Zn", "Zn", "Te", "Te", "Pt", "Pt", "Pt", "Pt", "Pt", "Pt", "Ga", "Ga", "Ga", "Ga", "Ga", "Ga", "Ga", "Ga", "Ga", "Ga", "Ga", "Ga", "Pt", "Pt", "Pt", "Pt", "Pt", "Pt", "Ga", "Ga", "Ga", "Ga", "Ga", "Ga", "Ga", "Ga", "Ga", "Ga", "Ga", "Ga", "Pt", "Pt", "Pt", "Pt", "Pt", "Pt", "Ga", "Ga", "Ga", "Ga", "Ga", "Ga", "Ga", "Ga", "Ga", "Ga", "Ga", "Ga"], "cartesian_positions_angstrom": [[6.501, 5.118, -16.274], [2.171, 5.112, -16.253], [2.172, 9.381, -16.256], [6.489, 9.396, -16.232], [2.178, 0.717, -15.991], [6.505, 0.718, -15.995], [4.343, 5.029, -14.859], [0.011, 5.021, -14.788], [0.024, 0.706, -14.567], [0.009, 9.236, -14.836], [4.331, 0.754, -14.558], [4.325, 9.238, -14.821], [6.473, 7.221, -14.803], [6.507, 3.008, -14.758], [2.151, 7.216, -14.799], [2.184, 3.009, -14.736], [2.172, 11.075, -14.292], [6.483, 11.067, -14.298], [-0.006, 7.152, -13.443], [4.295, 7.135, -13.422], [0.026, 2.947, -13.392], [4.347, 3.01, -13.36], [0.006, 10.926, -12.972], [4.324, 10.954, -12.964], [4.388, 5.082, -11.959], [8.658, 5.068, -11.953], [2.184, 1.972, -11.91], [2.167, 10.045, -11.716], [6.512, 2.185, -11.82], [6.49, 11.761, -11.667], [2.137, 7.366, -11.721], [6.491, 7.149, -11.724], [8.549, 10.734, -10.098], [4.411, 10.739, -10.096], [6.473, 9.054, -9.791], [2.154, 3.088, -9.562], [0.043, 4.623, -9.402], [6.505, 3.21, -9.395], [4.289, 4.619, -9.365], [4.316, 12.14, -7.652], [2.159, 7.919, -7.679], [0.004, 12.141, -7.652], [6.495, 7.683, -7.542], [2.162, 1.418, -7.553], [6.483, 1.419, -7.522], [0.138, 6.343, -7.397], [4.198, 6.381, -7.368], [0.0, 10.701, -5.405], [0.0, 4.586, -5.405], [4.324, 10.701, -5.405], [4.324, 4.586, -5.405], [2.162, 3.057, -5.405], [2.162, 9.172, -5.405], [6.486, 3.057, -5.405], [6.486, 9.172, -5.405], [2.162, 1.529, -3.243], [2.162, 7.643, -3.243], [6.486, 1.529, -3.243], [6.486, 7.643, -3.243], [4.324, 6.115, -3.243], [4.324, 0.0, -3.243], [0.0, 6.115, -3.243], [0.0, 0.0, -3.243], [4.324, 4.586, -1.081], [4.324, 10.701, -1.081], [0.0, 4.586, -1.081], [0.0, 10.701, -1.081], [6.486, 9.172, -1.081], [6.486, 3.057, -1.081], [2.162, 9.172, -1.081], [2.162, 3.057, -1.081], [6.486, 7.643, 1.081], [6.486, 1.529, 1.081], [2.162, 7.643, 1.081], [2.162, 1.529, 1.081], [0.0, 0.0, 1.081], [0.0, 6.115, 1.081], [4.324, 0.0, 1.081], [4.324, 6.115, 1.081], [0.0, 10.701, 3.243], [0.0, 4.586, 3.243], [4.324, 10.701, 3.243], [4.324, 4.586, 3.243], [2.162, 3.057, 3.243], [2.162, 9.172, 3.243], [6.486, 3.057, 3.243], [6.486, 9.172, 3.243], [2.162, 1.529, 5.405], [2.162, 7.643, 5.405], [6.486, 1.529, 5.405], [6.486, 7.643, 5.405], [4.324, 6.115, 5.405], [4.324, 0.0, 5.405], [0.0, 6.115, 5.405], [0.0, 0.0, 5.405], [6.48, 3.095, 7.538], [2.156, 3.095, 7.538], [4.324, 10.721, 7.572], [8.648, 10.721, 7.571], [2.163, 9.168, 7.564], [6.487, 9.169, 7.564], [4.318, 4.599, 7.6], [8.642, 4.599, 7.6], [8.636, 0.177, 9.64], [4.313, 0.176, 9.641], [6.488, 7.502, 9.639], [2.164, 7.502, 9.64], [6.477, 1.684, 9.767], [2.154, 1.683, 9.767], [4.329, 5.998, 9.9], [8.653, 5.998, 9.901], [8.608, 10.625, 11.58], [4.285, 10.624, 11.581], [6.44, 9.132, 11.636], [2.116, 9.135, 11.635], [6.504, 3.224, 12.001], [2.181, 3.225, 12.0], [0.02, 4.72, 12.279], [4.344, 4.721, 12.277], [2.187, 1.212, 13.784], [6.506, 1.21, 13.785], [8.64, 11.36, 14.037], [4.315, 11.363, 14.038], [6.411, 8.033, 14.031], [2.089, 8.04, 14.03], [0.189, 5.725, 14.984], [4.508, 5.728, 14.983], [8.614, 9.179, 15.455], [4.291, 9.18, 15.455], [8.679, 1.215, 15.488], [4.356, 1.216, 15.495], [2.327, 5.46, 16.27], [6.65, 5.466, 16.264], [0.103, 3.578, 16.396], [2.151, 9.335, 16.826], [4.431, 3.582, 16.398], [6.476, 9.337, 16.828], [6.523, 1.373, 16.797], [2.194, 1.366, 16.794], [0.011, 11.292, 16.803], [4.34, 11.29, 16.805], [4.428, 7.211, 16.99], [0.108, 7.21, 16.989], [2.256, 3.63, 17.99], [6.578, 3.643, 17.984], [6.588, 7.15, 18.297], [2.265, 7.15, 18.305], [6.497, 11.446, 18.287], [2.17, 11.443, 18.281], [4.337, 11.5, 19.669], [4.424, 7.27, 19.791], [4.417, 3.46, 19.401], [0.016, 11.51, 19.677], [0.095, 7.269, 19.785], [0.083, 3.462, 19.394], [2.229, 1.477, 19.553], [2.228, 9.306, 19.72], [2.259, 5.266, 19.958], [6.554, 1.481, 19.556], [6.551, 9.302, 19.718], [6.578, 5.271, 19.96], [0.07, 9.444, 21.161], [0.098, 5.189, 21.354], [0.069, 1.448, 20.968], [4.395, 9.443, 21.162], [4.422, 5.195, 21.36], [4.387, 1.433, 20.954], [2.235, 9.564, 22.611], [2.26, 5.139, 22.758], [2.232, 1.342, 22.375], [6.556, 9.542, 22.61], [6.581, 5.142, 22.771], [6.546, 1.338, 22.374], [0.069, 11.594, 22.585], [0.059, 7.348, 22.648], [0.072, 3.189, 22.883], [4.384, 11.594, 22.581], [4.394, 7.352, 22.668], [4.399, 3.181, 22.872]]}}, {"contact_face": "(110)", "contact_strains_percent": [3.0, 3.0], "area_angstrom2": 79.3, "formula": "Ga42Pt21Te36Zn36", "electron_barrier_eV": 1.1, "hole_barrier_eV": 0.86, "interface_energy_J_per_m2": 0.89, "k_mesh": [4, 4, 1], "largest_force_eV_per_angstrom": 0.05, "relaxation_settled": true, "thickest_mixed_layer_angstrom": 0.0, "contact_atoms": 63, "contact_atoms_over_3.6_angstrom_from_the_semiconductors": 45, "structure_from_the_learned_potential": {"lattice_angstrom": [[4.324, 6.115, 0.0], [-8.647, 6.115, 0.0], [-0.72, -1.045, 40.409]], "species": ["Pt", "Ga", "Ga", "Pt", "Ga", "Ga", "Ga", "Ga", "Pt", "Ga", "Ga", "Ga", "Pt", "Ga", "Ga", "Pt", "Pt", "Ga", "Zn", "Zn", "Te", "Zn", "Te", "Te", "Te", "Te", "Zn", "Te", "Zn", "Zn", "Zn", "Te", "Zn", "Zn", "Te", "Te", "Te", "Te", "Te", "Zn", "Zn", "Zn", "Te", "Te", "Te", "Zn", "Zn", "Zn", "Te", "Te", "Te", "Zn", "Zn", "Zn", "Te", "Te", "Te", "Zn", "Zn", "Zn", "Te", "Te", "Te", "Zn", "Zn", "Zn", "Te", "Te", "Te", "Zn", "Zn", "Zn", "Te", "Te", "Te", "Zn", "Zn", "Zn", "Zn", "Zn", "Te", "Zn", "Te", "Te", "Te", "Te", "Zn", "Te", "Zn", "Zn", "Ga", "Pt", "Pt", "Ga", "Ga", "Pt", "Ga", "Ga", "Ga", "Pt", "Ga", "Ga", "Ga", "Ga", "Pt", "Ga", "Ga", "Pt", "Ga", "Ga", "Ga", "Ga", "Ga", "Ga", "Pt", "Pt", "Pt", "Ga", "Ga", "Ga", "Ga", "Ga", "Ga", "Pt", "Pt", "Pt", "Ga", "Ga", "Ga", "Ga", "Ga", "Ga", "Pt", "Pt", "Pt"], "cartesian_positions_angstrom": [[-4.026, 5.609, -16.385], [1.227, 5.124, -16.241], [-1.949, 4.028, -16.256], [1.785, 7.642, -16.231], [-3.281, 8.1, -16.237], [3.903, 6.105, -16.19], [-0.388, 9.207, -16.239], [-6.098, 7.146, -16.179], [-5.389, 9.65, -16.086], [0.176, 7.086, -14.417], [-3.756, 10.233, -14.283], [-0.992, 2.141, -14.301], [-0.391, 4.623, -14.29], [-2.568, 5.992, -14.303], [1.628, 3.087, -14.2], [-7.614, 6.551, -14.191], [-1.814, 8.638, -14.218], [-5.33, 5.006, -14.198], [-4.184, 6.033, -12.08], [-0.05, 5.771, -12.008], [-6.304, 7.756, -11.903], [0.005, 0.054, -11.894], [2.077, 7.588, -11.858], [-2.062, 7.654, -11.719], [-4.311, 4.643, -9.783], [-4.318, 10.732, -9.759], [-2.218, 3.041, -9.717], [-0.025, 4.521, -9.703], [2.164, 3.09, -9.648], [-2.137, 9.262, -9.634], [-4.303, 6.105, -7.569], [2.147, 7.632, -7.567], [-0.006, 6.107, -7.559], [-4.331, 12.235, -7.559], [-6.472, 7.624, -7.557], [-2.155, 7.646, -7.554], [-4.324, 4.586, -5.405], [-4.324, 10.701, -5.405], [0.0, 4.586, -5.405], [-2.162, 9.172, -5.405], [-6.486, 9.172, -5.405], [-2.162, 3.057, -5.405], [-2.162, 7.643, -3.243], [-6.486, 7.643, -3.243], [-2.162, 1.529, -3.243], [-4.324, 6.115, -3.243], [-8.647, 6.115, -3.243], [0.0, 6.115, -3.243], [-4.324, 4.586, -1.081], [-4.324, 10.701, -1.081], [0.0, 4.586, -1.081], [-2.162, 9.172, -1.081], [-6.486, 9.172, -1.081], [-2.162, 3.057, -1.081], [-2.162, 7.643, 1.081], [-6.486, 7.643, 1.081], [-2.162, 1.529, 1.081], [-4.324, 6.115, 1.081], [-8.647, 6.115, 1.081], [0.0, 6.115, 1.081], [-4.324, 4.586, 3.243], [-4.324, 10.701, 3.243], [0.0, 4.586, 3.243], [-2.162, 9.172, 3.243], [-6.486, 9.172, 3.243], [-2.162, 3.057, 3.243], [-2.162, 7.643, 5.405], [-6.486, 7.643, 5.405], [-2.162, 1.529, 5.405], [-4.324, 6.115, 5.405], [-8.647, 6.115, 5.405], [0.0, 6.115, 5.405], [-4.316, 10.701, 7.553], [0.012, 4.564, 7.554], [-4.338, 4.574, 7.566], [-2.169, 3.063, 7.56], [-2.167, 9.163, 7.563], [-6.464, 9.16, 7.572], [0.026, 0.08, 9.636], [-0.004, 6.144, 9.647], [-2.187, 7.578, 9.708], [-4.377, 6.096, 9.72], [-2.156, 1.548, 9.749], [-6.473, 7.693, 9.782], [-4.221, 10.704, 11.719], [-4.399, 4.518, 11.856], [-2.152, 3.101, 11.875], [0.182, 4.688, 11.902], [-2.197, 8.822, 12.021], [-6.338, 9.083, 12.079], [1.152, 1.94, 14.193], [-3.988, 11.687, 14.221], [-1.136, 3.49, 14.174], [-0.549, 6.139, 14.192], [-4.745, 9.035, 14.309], [-2.568, 7.671, 14.294], [-3.17, 5.191, 14.298], [2.725, 7.174, 14.273], [-2.007, 10.132, 14.431], [1.088, 6.587, 16.072], [0.381, 4.085, 16.163], [-6.887, 6.141, 16.244], [-2.596, 3.043, 16.173], [3.193, 5.031, 16.236], [-4.715, 4.573, 16.24], [-4.12, 7.075, 16.264], [-0.953, 8.165, 16.246], [-6.204, 8.656, 16.393], [-3.173, 5.108, 18.218], [-4.547, 9.184, 18.262], [2.527, 7.138, 18.14], [-1.901, 10.172, 18.239], [0.873, 1.96, 18.287], [-0.407, 6.047, 18.157], [-4.016, 11.694, 18.308], [-1.122, 3.557, 18.222], [-2.497, 7.613, 18.19], [-6.739, 6.123, 20.227], [0.413, 4.094, 20.211], [-0.974, 8.161, 20.17], [3.077, 5.018, 20.236], [-2.596, 2.99, 20.233], [-4.087, 7.075, 20.153], [1.07, 6.606, 20.19], [-4.677, 4.553, 20.24], [-6.158, 8.633, 20.182], [2.604, 7.145, 22.194], [-3.089, 5.099, 22.155], [-4.68, 9.152, 22.239], [-0.457, 6.089, 22.182], [-1.992, 10.099, 22.128], [1.041, 1.962, 22.242], [-2.563, 7.611, 22.106], [-3.996, 11.691, 22.169], [-1.043, 3.528, 22.239]]}, "structure_relaxed_in_r2scan": {"lattice_angstrom": [[4.324, 6.115, 0.0], [-8.647, 6.115, 0.0], [-0.707, -1.049, 40.4]], "species": ["Pt", "Ga", "Ga", "Pt", "Ga", "Ga", "Ga", "Ga", "Pt", "Ga", "Ga", "Ga", "Pt", "Ga", "Ga", "Pt", "Pt", "Ga", "Zn", "Zn", "Te", "Zn", "Te", "Te", "Te", "Te", "Zn", "Te", "Zn", "Zn", "Zn", "Te", "Zn", "Zn", "Te", "Te", "Te", "Te", "Te", "Zn", "Zn", "Zn", "Te", "Te", "Te", "Zn", "Zn", "Zn", "Te", "Te", "Te", "Zn", "Zn", "Zn", "Te", "Te", "Te", "Zn", "Zn", "Zn", "Te", "Te", "Te", "Zn", "Zn", "Zn", "Te", "Te", "Te", "Zn", "Zn", "Zn", "Te", "Te", "Te", "Zn", "Zn", "Zn", "Zn", "Zn", "Te", "Zn", "Te", "Te", "Te", "Te", "Zn", "Te", "Zn", "Zn", "Ga", "Pt", "Pt", "Ga", "Ga", "Pt", "Ga", "Ga", "Ga", "Pt", "Ga", "Ga", "Ga", "Ga", "Pt", "Ga", "Ga", "Pt", "Ga", "Ga", "Ga", "Ga", "Ga", "Ga", "Pt", "Pt", "Pt", "Ga", "Ga", "Ga", "Ga", "Ga", "Ga", "Pt", "Pt", "Pt", "Ga", "Ga", "Ga", "Ga", "Ga", "Ga", "Pt", "Pt", "Pt"], "cartesian_positions_angstrom": [[-4.05, 5.632, -16.348], [1.232, 5.113, -16.236], [-1.993, 4.018, -16.24], [1.752, 7.635, -16.25], [-3.326, 8.133, -16.178], [3.857, 6.098, -16.175], [-0.38, 9.223, -16.217], [-6.084, 7.176, -16.128], [-5.392, 9.67, -16.086], [0.117, 7.081, -14.456], [-3.794, 10.252, -14.223], [-1.0, 2.127, -14.308], [-0.413, 4.618, -14.28], [-2.587, 6.0, -14.3], [1.61, 3.06, -14.218], [-7.641, 6.571, -14.202], [-1.819, 8.665, -14.189], [-5.387, 5.032, -14.187], [-4.177, 6.004, -12.089], [0.005, 5.818, -12.036], [-6.287, 7.757, -11.923], [0.035, -0.031, -11.923], [2.138, 7.582, -11.85], [-2.055, 7.623, -11.694], [-4.299, 4.632, -9.769], [-4.305, 10.72, -9.741], [-2.195, 3.046, -9.727], [-0.003, 4.535, -9.731], [2.165, 3.079, -9.666], [-2.128, 9.254, -9.64], [-4.299, 6.105, -7.58], [2.153, 7.64, -7.563], [0.002, 6.103, -7.581], [-4.327, 12.242, -7.567], [-6.467, 7.628, -7.554], [-2.148, 7.646, -7.547], [-4.324, 4.586, -5.405], [-4.324, 10.701, -5.405], [0.0, 4.586, -5.405], [-2.162, 9.172, -5.405], [-6.486, 9.172, -5.405], [-2.162, 3.057, -5.405], [-2.162, 7.643, -3.243], [-6.486, 7.643, -3.243], [-2.162, 1.529, -3.243], [-4.324, 6.115, -3.243], [-8.647, 6.115, -3.243], [0.0, 6.115, -3.243], [-4.324, 4.586, -1.081], [-4.324, 10.701, -1.081], [0.0, 4.586, -1.081], [-2.162, 9.172, -1.081], [-6.486, 9.172, -1.081], [-2.162, 3.057, -1.081], [-2.162, 7.643, 1.081], [-6.486, 7.643, 1.081], [-2.162, 1.529, 1.081], [-4.324, 6.115, 1.081], [-8.647, 6.115, 1.081], [0.0, 6.115, 1.081], [-4.324, 4.586, 3.243], [-4.324, 10.701, 3.243], [0.0, 4.586, 3.243], [-2.162, 9.172, 3.243], [-6.486, 9.172, 3.243], [-2.162, 3.057, 3.243], [-2.162, 7.643, 5.405], [-6.486, 7.643, 5.405], [-2.162, 1.529, 5.405], [-4.324, 6.115, 5.405], [-8.647, 6.115, 5.405], [0.0, 6.115, 5.405], [-4.308, 10.704, 7.549], [0.023, 4.57, 7.552], [-4.331, 4.582, 7.564], [-2.162, 3.071, 7.566], [-2.158, 9.162, 7.578], [-6.456, 9.16, 7.584], [0.041, 0.079, 9.645], [0.005, 6.141, 9.66], [-2.163, 7.594, 9.721], [-4.346, 6.099, 9.733], [-2.135, 1.545, 9.736], [-6.452, 7.687, 9.778], [-4.202, 10.687, 11.707], [-4.334, 4.505, 11.848], [-2.103, 3.038, 11.902], [0.199, 4.712, 11.914], [-2.155, 8.85, 12.041], [-6.346, 9.074, 12.092], [1.085, 1.977, 14.203], [-3.991, 11.708, 14.214], [-1.148, 3.498, 14.2], [-0.572, 6.087, 14.234], [-4.748, 9.036, 14.288], [-2.583, 7.668, 14.282], [-3.168, 5.178, 14.303], [2.679, 7.178, 14.243], [-2.047, 10.126, 14.449], [1.074, 6.595, 16.098], [0.39, 4.095, 16.16], [-6.868, 6.154, 16.234], [-2.617, 3.032, 16.175], [3.16, 5.063, 16.204], [-4.73, 4.568, 16.239], [-4.159, 7.066, 16.239], [-0.931, 8.163, 16.222], [-6.205, 8.679, 16.352], [-3.154, 5.102, 18.214], [-4.59, 9.192, 18.268], [2.549, 7.154, 18.142], [-1.948, 10.17, 18.229], [0.895, 1.975, 18.277], [-0.428, 6.06, 18.183], [-4.023, 11.7, 18.264], [-1.11, 3.57, 18.213], [-2.522, 7.624, 18.119], [-6.768, 6.129, 20.222], [0.414, 4.094, 20.23], [-1.02, 8.147, 20.153], [3.107, 5.032, 20.244], [-2.611, 3.004, 20.222], [-4.072, 7.083, 20.153], [1.069, 6.614, 20.189], [-4.704, 4.554, 20.201], [-6.158, 8.635, 20.228], [2.615, 7.142, 22.184], [-3.129, 5.091, 22.154], [-4.643, 9.171, 22.252], [-0.504, 6.087, 22.164], [-1.981, 10.108, 22.136], [1.015, 1.976, 22.253], [-2.578, 7.603, 22.152], [-3.98, 11.717, 22.216], [-1.068, 3.535, 22.269]]}}, {"contact_face": "(100)", "contact_strains_percent": [3.0, -2.9], "area_angstrom2": 105.8, "formula": "Ga50Pt30Te48Zn46", "electron_barrier_eV": 1.13, "hole_barrier_eV": 0.83, "interface_energy_J_per_m2": 0.88, "k_mesh": [4, 2, 1], "largest_force_eV_per_angstrom": 0.066, "relaxation_settled": true, "thickest_mixed_layer_angstrom": 0.0, "contact_atoms": 80, "contact_atoms_over_3.6_angstrom_from_the_semiconductors": 46, "structure_from_the_learned_potential": {"lattice_angstrom": [[0.0, 6.115, 0.0], [-17.295, 0.0, 0.0], [7.799, -3.046, 39.006]], "species": ["Pt", "Pt", "Pt", "Pt", "Pt", "Pt", "Ga", "Ga", "Ga", "Ga", "Ga", "Ga", "Ga", "Ga", "Ga", "Ga", "Ga", "Ga", "Pt", "Pt", "Pt", "Pt", "Pt", "Pt", "Te", "Ga", "Zn", "Zn", "Zn", "Te", "Te", "Te", "Te", "Zn", "Zn", "Te", "Te", "Te", "Zn", "Zn", "Zn", "Te", "Te", "Zn", "Te", "Zn", "Zn", "Te", "Te", "Te", "Te", "Te", "Zn", "Zn", "Zn", "Zn", "Te", "Te", "Te", "Te", "Zn", "Zn", "Zn", "Zn", "Te", "Te", "Te", "Te", "Zn", "Zn", "Zn", "Zn", "Te", "Te", "Te", "Te", "Zn", "Zn", "Zn", "Zn", "Te", "Te", "Te", "Te", "Zn", "Zn", "Zn", "Zn", "Te", "Te", "Te", "Te", "Zn", "Zn", "Zn", "Zn", "Te", "Zn", "Zn", "Te", "Zn", "Te", "Te", "Zn", "Zn", "Zn", "Zn", "Te", "Te", "Te", "Zn", "Te", "Te", "Te", "Te", "Zn", "Zn", "Zn", "Te", "Ga", "Pt", "Pt", "Pt", "Pt", "Pt", "Pt", "Ga", "Ga", "Ga", "Ga", "Ga", "Ga", "Ga", "Ga", "Ga", "Ga", "Ga", "Ga", "Pt", "Pt", "Pt", "Pt", "Pt", "Pt", "Ga", "Ga", "Ga", "Ga", "Ga", "Ga", "Ga", "Ga", "Ga", "Ga", "Ga", "Ga", "Pt", "Pt", "Pt", "Pt", "Pt", "Pt", "Ga", "Ga", "Ga", "Ga", "Ga", "Ga", "Ga", "Ga", "Ga", "Ga", "Ga", "Ga"], "cartesian_positions_angstrom": [[-14.874, 3.504, -16.722], [-6.279, 0.566, -16.528], [-9.181, 3.683, -16.355], [-0.55, 0.437, -16.553], [-11.928, 0.504, -16.472], [-3.355, 3.557, -16.506], [-13.5, 2.009, -15.189], [-16.339, 2.014, -15.267], [-4.807, 2.058, -14.99], [-10.676, 2.172, -14.969], [-13.516, 5.072, -15.114], [-4.805, 5.124, -15.066], [-1.831, 2.108, -15.079], [-16.286, 5.018, -15.154], [-7.718, 2.073, -15.043], [-7.723, 5.261, -14.922], [-10.665, 5.12, -14.721], [-1.826, 4.954, -14.928], [-9.179, 0.671, -13.487], [-14.977, 0.478, -13.726], [-3.28, 0.503, -13.71], [-6.287, 3.622, -13.589], [-0.214, 3.522, -13.597], [-12.348, 3.56, -13.541], [-15.008, 2.72, -12.317], [-5.025, 5.493, -12.307], [-7.92, 5.0, -12.166], [-17.006, 5.769, -12.249], [-13.006, 5.758, -12.209], [-11.173, 1.662, -11.926], [-1.573, 1.691, -12.008], [-6.777, 1.586, -11.868], [-8.667, 4.52, -9.696], [-10.873, 3.07, -9.681], [-2.104, 3.086, -9.772], [-12.959, 4.698, -9.696], [0.005, 4.696, -9.737], [-4.369, 4.518, -9.797], [-15.127, 3.199, -9.644], [-6.534, 2.972, -9.585], [-8.661, 6.117, -7.556], [-10.804, 1.533, -7.549], [-15.139, 1.557, -7.589], [-4.287, 6.064, -7.605], [-2.18, 1.553, -7.603], [-12.975, 0.045, -7.52], [-0.011, 0.038, -7.545], [-6.465, 1.443, -7.499], [-12.971, 4.586, -5.405], [-8.647, 4.586, -5.405], [-4.324, 4.586, -5.405], [0.0, 4.586, -5.405], [-10.809, 3.057, -5.405], [-6.486, 3.057, -5.405], [-2.162, 3.057, -5.405], [-15.133, 3.057, -5.405], [-10.809, 1.529, -3.243], [-6.486, 1.529, -3.243], [-2.162, 1.529, -3.243], [-15.133, 1.529, -3.243], [-8.647, 0.0, -3.243], [-4.324, 0.0, -3.243], [0.0, 0.0, -3.243], [-12.971, 0.0, -3.243], [-8.647, 4.586, -1.081], [-4.324, 4.586, -1.081], [0.0, 4.586, -1.081], [-12.971, 4.586, -1.081], [-6.486, 3.057, -1.081], [-2.162, 3.057, -1.081], [-15.133, 3.057, -1.081], [-10.809, 3.057, -1.081], [-6.486, 1.529, 1.081], [-2.162, 1.529, 1.081], [-15.133, 1.529, 1.081], [-10.809, 1.529, 1.081], [-4.324, 0.0, 1.081], [0.0, 0.0, 1.081], [-12.971, 0.0, 1.081], [-8.647, 0.0, 1.081], [-4.324, 4.586, 3.243], [0.0, 4.586, 3.243], [-12.971, 4.586, 3.243], [-8.647, 4.586, 3.243], [-2.162, 3.057, 3.243], [-15.133, 3.057, 3.243], [-10.809, 3.057, 3.243], [-6.486, 3.057, 3.243], [-2.162, 1.529, 5.405], [-15.133, 1.529, 5.405], [-10.809, 1.529, 5.405], [-6.486, 1.529, 5.405], [0.0, 0.0, 5.405], [-12.971, 0.0, 5.405], [-8.647, 0.0, 5.405], [-4.324, 0.0, 5.405], [-4.3, 4.502, 7.503], [-10.808, 3.1, 7.522], [-15.146, 3.094, 7.546], [-8.637, 4.587, 7.544], [-6.493, 3.056, 7.561], [-12.975, 4.606, 7.579], [-0.018, 4.609, 7.602], [-2.124, 3.004, 7.61], [-12.96, 0.138, 9.627], [-4.365, 6.022, 9.6], [-8.697, 6.121, 9.678], [-10.788, 1.627, 9.692], [-15.125, 1.63, 9.733], [-6.495, 1.459, 9.704], [-17.234, 0.02, 9.78], [-2.201, 1.455, 9.802], [-4.592, 4.644, 11.894], [-8.977, 4.697, 11.911], [-16.698, 4.734, 12.014], [-10.821, 2.692, 12.199], [-14.835, 2.703, 12.239], [-5.742, 1.915, 12.182], [-12.838, 5.769, 12.288], [-2.838, 2.431, 12.326], [-15.344, 0.457, 13.59], [-10.164, 0.484, 13.513], [-6.977, 3.724, 13.488], [-4.102, 0.572, 13.622], [-12.806, 3.526, 13.696], [-1.111, 3.574, 13.738], [-8.489, 2.049, 14.687], [-16.96, 1.892, 14.921], [-5.544, 2.212, 14.952], [-2.629, 5.133, 15.038], [-11.358, 1.988, 15.072], [-8.504, 5.205, 14.957], [-14.138, 1.977, 15.135], [-16.984, 5.213, 15.095], [-2.646, 2.098, 15.097], [-5.539, 5.134, 15.064], [-11.331, 5.058, 15.153], [-14.183, 5.036, 15.242], [-7.028, 0.619, 16.349], [-15.727, 3.507, 16.538], [-9.779, 3.532, 16.438], [-1.194, 0.552, 16.553], [-4.108, 3.647, 16.576], [-12.728, 0.429, 16.678], [-8.418, 5.156, 17.913], [-5.572, 2.035, 17.936], [-14.283, 5.064, 18.106], [-11.304, 2.095, 17.986], [-2.67, 5.162, 18.052], [-17.136, 2.087, 18.102], [-5.608, 5.205, 17.969], [-2.673, 2.082, 18.037], [-11.28, 4.956, 18.052], [-8.455, 1.999, 17.96], [-17.115, 5.082, 18.06], [-14.25, 2.004, 18.033], [-9.912, 0.487, 19.447], [-7.022, 3.572, 19.394], [-15.721, 0.525, 19.556], [-12.814, 3.525, 19.525], [-4.152, 0.56, 19.503], [-1.285, 3.619, 19.592], [-8.511, 2.086, 20.911], [-5.558, 5.043, 20.895], [-14.294, 2.071, 21.04], [-11.399, 5.125, 20.96], [-2.743, 2.072, 21.028], [-17.217, 5.223, 21.07], [-5.603, 2.103, 20.975], [-2.732, 5.175, 21.052], [-11.389, 1.951, 20.958], [-8.54, 4.994, 20.883], [-17.185, 2.026, 21.067], [-14.266, 5.078, 21.002]]}, "structure_relaxed_in_r2scan": {"lattice_angstrom": [[0.0, 6.115, 0.0], [-17.295, 0.0, 0.0], [7.904, -3.062, 38.939]], "species": ["Pt", "Pt", "Pt", "Pt", "Pt", "Pt", "Ga", "Ga", "Ga", "Ga", "Ga", "Ga", "Ga", "Ga", "Ga", "Ga", "Ga", "Ga", "Pt", "Pt", "Pt", "Pt", "Pt", "Pt", "Te", "Ga", "Zn", "Zn", "Zn", "Te", "Te", "Te", "Te", "Zn", "Zn", "Te", "Te", "Te", "Zn", "Zn", "Zn", "Te", "Te", "Zn", "Te", "Zn", "Zn", "Te", "Te", "Te", "Te", "Te", "Zn", "Zn", "Zn", "Zn", "Te", "Te", "Te", "Te", "Zn", "Zn", "Zn", "Zn", "Te", "Te", "Te", "Te", "Zn", "Zn", "Zn", "Zn", "Te", "Te", "Te", "Te", "Zn", "Zn", "Zn", "Zn", "Te", "Te", "Te", "Te", "Zn", "Zn", "Zn", "Zn", "Te", "Te", "Te", "Te", "Zn", "Zn", "Zn", "Zn", "Te", "Zn", "Zn", "Te", "Zn", "Te", "Te", "Zn", "Zn", "Zn", "Zn", "Te", "Te", "Te", "Zn", "Te", "Te", "Te", "Te", "Zn", "Zn", "Zn", "Te", "Ga", "Pt", "Pt", "Pt", "Pt", "Pt", "Pt", "Ga", "Ga", "Ga", "Ga", "Ga", "Ga", "Ga", "Ga", "Ga", "Ga", "Ga", "Ga", "Pt", "Pt", "Pt", "Pt", "Pt", "Pt", "Ga", "Ga", "Ga", "Ga", "Ga", "Ga", "Ga", "Ga", "Ga", "Ga", "Ga", "Ga", "Pt", "Pt", "Pt", "Pt", "Pt", "Pt", "Ga", "Ga", "Ga", "Ga", "Ga", "Ga", "Ga", "Ga", "Ga", "Ga", "Ga", "Ga"], "cartesian_positions_angstrom": [[-14.87, 3.53, -16.663], [-6.29, 0.556, -16.495], [-9.174, 3.67, -16.368], [-0.577, 0.47, -16.45], [-11.941, 0.513, -16.482], [-3.395, 3.552, -16.469], [-13.5, 2.002, -15.174], [-16.321, 2.034, -15.246], [-4.822, 2.04, -15.0], [-10.665, 2.156, -14.986], [-13.519, 5.109, -15.085], [-4.834, 5.126, -15.058], [-1.863, 2.133, -15.029], [-16.287, 5.028, -15.101], [-7.718, 2.061, -15.039], [-7.742, 5.245, -14.935], [-10.661, 5.12, -14.763], [-1.812, 4.93, -14.926], [-9.172, 0.652, -13.502], [-14.98, 0.495, -13.706], [-3.294, 0.471, -13.7], [-6.293, 3.626, -13.602], [-0.195, 3.5, -13.572], [-12.329, 3.567, -13.569], [-15.004, 2.726, -12.307], [-5.042, 5.47, -12.319], [-7.907, 5.005, -12.173], [-16.977, 5.75, -12.245], [-12.985, 5.742, -12.234], [-11.167, 1.653, -11.957], [-1.554, 1.652, -12.006], [-6.756, 1.585, -11.87], [-8.657, 4.516, -9.698], [-10.869, 3.065, -9.715], [-2.098, 3.077, -9.788], [-12.955, 4.699, -9.708], [0.016, 4.688, -9.733], [-4.351, 4.518, -9.791], [-15.118, 3.178, -9.656], [-6.519, 2.974, -9.592], [-8.661, 6.121, -7.567], [-10.804, 1.542, -7.559], [-15.133, 1.552, -7.584], [-4.279, 6.065, -7.609], [-2.172, 1.557, -7.601], [-12.967, 0.04, -7.532], [-0.01, 0.036, -7.553], [-6.46, 1.446, -7.5], [-12.971, 4.586, -5.405], [-8.647, 4.586, -5.405], [-4.324, 4.586, -5.405], [0.0, 4.586, -5.405], [-10.809, 3.057, -5.405], [-6.486, 3.057, -5.405], [-2.162, 3.057, -5.405], [-15.133, 3.057, -5.405], [-10.809, 1.529, -3.243], [-6.486, 1.529, -3.243], [-2.162, 1.529, -3.243], [-15.133, 1.529, -3.243], [-8.647, 0.0, -3.243], [-4.324, 0.0, -3.243], [0.0, 0.0, -3.243], [-12.971, 0.0, -3.243], [-8.647, 4.586, -1.081], [-4.324, 4.586, -1.081], [0.0, 4.586, -1.081], [-12.971, 4.586, -1.081], [-6.486, 3.057, -1.081], [-2.162, 3.057, -1.081], [-15.133, 3.057, -1.081], [-10.809, 3.057, -1.081], [-6.486, 1.529, 1.081], [-2.162, 1.529, 1.081], [-15.133, 1.529, 1.081], [-10.809, 1.529, 1.081], [-4.324, 0.0, 1.081], [0.0, 0.0, 1.081], [-12.971, 0.0, 1.081], [-8.647, 0.0, 1.081], [-4.324, 4.586, 3.243], [0.0, 4.586, 3.243], [-12.971, 4.586, 3.243], [-8.647, 4.586, 3.243], [-2.162, 3.057, 3.243], [-15.133, 3.057, 3.243], [-10.809, 3.057, 3.243], [-6.486, 3.057, 3.243], [-2.162, 1.529, 5.405], [-15.133, 1.529, 5.405], [-10.809, 1.529, 5.405], [-6.486, 1.529, 5.405], [0.0, 0.0, 5.405], [-12.971, 0.0, 5.405], [-8.647, 0.0, 5.405], [-4.324, 0.0, 5.405], [-4.297, 4.503, 7.505], [-10.804, 3.094, 7.535], [-15.144, 3.093, 7.554], [-8.64, 4.596, 7.557], [-6.497, 3.06, 7.569], [-12.97, 4.607, 7.584], [-0.012, 4.615, 7.604], [-2.118, 3.005, 7.616], [-12.953, 0.116, 9.658], [-4.35, 6.026, 9.602], [-8.698, 6.11, 9.72], [-10.788, 1.631, 9.706], [-15.112, 1.632, 9.736], [-6.491, 1.453, 9.699], [-17.226, 0.021, 9.791], [-2.191, 1.463, 9.809], [-4.602, 4.662, 11.894], [-8.997, 4.672, 11.947], [-16.685, 4.72, 12.015], [-10.858, 2.682, 12.226], [-14.845, 2.68, 12.262], [-5.767, 1.932, 12.186], [-12.837, 5.777, 12.315], [-2.906, 2.434, 12.332], [-15.341, 0.453, 13.606], [-10.19, 0.478, 13.532], [-7.017, 3.68, 13.527], [-4.133, 0.58, 13.639], [-12.826, 3.547, 13.718], [-1.148, 3.553, 13.695], [-8.523, 2.025, 14.75], [-16.97, 1.898, 14.933], [-5.593, 2.179, 14.978], [-2.679, 5.094, 15.047], [-11.376, 2.007, 15.067], [-8.518, 5.211, 14.965], [-14.157, 2.002, 15.124], [-17.022, 5.202, 15.051], [-2.69, 2.124, 15.085], [-5.574, 5.096, 15.065], [-11.356, 5.076, 15.179], [-14.193, 5.062, 15.265], [-7.027, 0.585, 16.384], [-15.753, 3.531, 16.51], [-9.802, 3.55, 16.418], [-1.262, 0.534, 16.468], [-4.15, 3.627, 16.56], [-12.745, 0.467, 16.676], [-8.437, 5.116, 17.945], [-5.586, 2.034, 17.962], [-14.283, 5.067, 18.108], [-11.281, 2.107, 17.988], [-2.688, 5.138, 18.02], [-17.162, 2.029, 18.035], [-5.606, 5.172, 18.006], [-2.692, 2.071, 17.993], [-11.276, 4.996, 18.059], [-8.453, 2.029, 17.95], [-17.121, 5.132, 18.018], [-14.256, 2.055, 18.02], [-9.889, 0.517, 19.442], [-7.035, 3.557, 19.428], [-15.714, 0.546, 19.522], [-12.794, 3.534, 19.512], [-4.123, 0.561, 19.475], [-1.252, 3.611, 19.493], [-8.491, 2.074, 20.941], [-5.517, 5.043, 20.851], [-14.241, 2.031, 21.003], [-11.337, 5.089, 20.942], [-2.662, 2.039, 20.958], [-17.153, 5.151, 20.999], [-5.548, 2.117, 20.937], [-2.676, 5.165, 20.967], [-11.351, 1.997, 20.95], [-8.505, 5.041, 20.878], [-17.132, 2.078, 20.999], [-14.246, 5.102, 20.951]]}}], "notes_on_the_results": {"notes": ["the search could add or remove atoms at the chemical potentials given, as if from a reservoir, and the interface energy includes what that gained; had the two crystals been their only source, with pure elements left over, the same cells would give 1.08 J/m², or less if those elements reacted in turn", "the calculated gap is 0.2 to 0.4 eV narrower than the measured one"]}, "run_times": ["structure search with the learned potential PET-MAD, 4 runs (90 to 179 atoms): 649 to 1,234 s each on 16 vCPUs (AMD EPYC).", "r²SCAN relaxation in our DFT code, 2 runs (90 to 135 atoms): 75 to 186 s each on 16 vCPUs (AMD EPYC).", "r²SCAN single point in our DFT code (90 atoms): 369 s on 16 vCPUs (AMD EPYC).", "r²SCAN relaxation in our DFT code, 2 runs (174 to 179 atoms): 158 to 217 s each on 60 vCPUs (AMD EPYC, Intel Xeon).", "r²SCAN single point in our DFT code, 3 runs (135 to 179 atoms): 148 to 211 s each on 60 vCPUs (Intel Xeon)."]}